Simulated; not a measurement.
{"formula": "Zr(SO4)2", "space_group": "Pnma", "property": "Seebeck coefficient against doping and temperature", "of": {"carriers": "electrons"}, "method": {"name": "Boltzmann equation at a constant relaxation time, on r²SCAN's bands with spin–orbit coupling", "program": "The DFT code and BoltzTraP2 26.3.1", "known_error": "In our only tests with gaps over 1 eV in r²SCAN, on three oxides and TiCoSb, whose gaps reach 2.2 eV, it fell short of all 14 measured coefficients, typically by a third. Our checks add no k-points between the lines that a note describes, so a value can occasionally be off by several times what they show, above all where many bands cross near an edge, as in a supercell."}, "notes": ["Each mass is that of one parabolic band with as many electrons and the same conductivity or Seebeck coefficient.", "While one sign of carrier conducts, the coefficient depends on how the relaxation time changes with energy, and not on its length. The second set of values has scattering in proportion to the density of states, which in doped crystals missed measurements by more, nearly always falling short, and sometimes had the wrong sign.", "The highest power factor is sought among the dopings of 10¹⁷ to 10²¹ per cm³ that give the coefficient the carriers' own sign, and leave the Fermi level within 0.5 eV of the gap.", "Doping only moves the Fermi level in the static crystal's bands, which is crude at 10²¹ per cm³. Phonon drag and polarons are left out, and whether the crystal can be so doped or so heated isn't calculated.", "The remaining notes are on the crystal's structure and ground state.", "The gap in r²SCAN is typically 20 to 30% too narrow, by our tests."], "caution": "Some of these results are doubtful; see the notes after them.", "values": {"net_doping_per_cm3": [1e+18, 1e+19, 1e+20, 1e+21], "seebeck_coefficient_microvolt_per_K": {"300 K": [-676, -478, -280, -91], "600 K": [-736, -538, -340, -144], "900 K": [-773, -574, -376, -180]}, "seebeck_coefficient_with_scattering_by_density_of_states_microvolt_per_K": {"300 K": [-656, -458, -263, -81], "600 K": [-713, -515, -316, -115], "900 K": [-745, -546, -348, -147]}, "seebeck_coefficient_by_axis_microvolt_per_K": {"a": {"300 K": [-653, -455, -262, -145], "600 K": [-831, -633, -438, -265], "900 K": [-888, -690, -492, -295]}, "b": {"300 K": [-682, -484, -286, -94], "600 K": [-737, -538, -340, -141], "900 K": [-769, -570, -372, -173]}, "c": {"300 K": [-639, -440, -241, -46], "600 K": [-707, -508, -311, -128], "900 K": [-756, -558, -360, -171]}}, "conductivity_over_relaxation_time_1e18_per_ohm_m_s": {"300 K": [0.015, 0.15, 1.5, 13], "600 K": [0.012, 0.12, 1.2, 11], "900 K": [0.0094, 0.094, 0.93, 8.3]}, "conductivity_over_relaxation_time_by_axis_1e18_per_ohm_m_s": {"a": {"300 K": [0.0009, 0.009, 0.085, 0.64], "600 K": [0.00096, 0.0096, 0.097, 1.1], "900 K": [0.0012, 0.012, 0.13, 1.4]}, "b": {"300 K": [0.039, 0.39, 3.8, 36], "600 K": [0.032, 0.32, 3.2, 29], "900 K": [0.025, 0.25, 2.4, 22]}, "c": {"300 K": [0.0056, 0.056, 0.53, 3.0], "600 K": [0.0034, 0.034, 0.33, 2.5], "900 K": [0.0023, 0.023, 0.23, 1.9]}}, "fermi_level_above_the_conduction_band_bottom_eV": {"300 K": [-0.14, -0.08, -0.02, 0.07], "600 K": [-0.34, -0.22, -0.1, 0.04], "900 K": [-0.56, -0.38, -0.2, 0.0]}, "conductivity_mass_in_electron_masses": {"300 K": [1.9, 1.9, 1.9, 2.1], "600 K": [2.3, 2.3, 2.3, 2.6], "900 K": [3.0, 3.0, 3.0, 3.4]}, "seebeck_mass_in_electron_masses": {"300 K": [4.1, 4.1, 4.0, 3.2], "600 K": [3.3, 3.3, 3.2, 2.9], "900 K": [2.9, 2.9, 2.9, 2.7]}, "highest_power_factor_over_relaxation_time_1e10_W_per_m_K2_s": {"300 K": 15, "600 K": 24, "900 K": 27}, "doping_at_that_power_factor_per_cm3": {"300 K": 4e+20, "600 K": 6e+20, "900 K": 9e+20}, "seebeck_coefficient_at_that_power_factor_microvolt_per_K": {"300 K": -174, "600 K": -182, "900 K": -189}, "gap_of_these_bands_eV": 4.28}, "structure": {"cell": {"a": 8.628, "b": 5.472, "c": 10.974}, "sites": [["Zr", "4c", 0.2448, 0.25, 0.1038], ["S", "4c", 0.1469, 0.25, 0.4075], ["S", "4c", 0.4989, 0.25, 0.6553], ["O", "4c", 0.0693, 0.25, 0.9675], ["O", "4c", 0.1081, 0.25, 0.747], ["O", "4c", 0.2613, 0.25, 0.3081], ["O", "4c", 0.4879, 0.25, 0.1428], ["O", "8d", 0.1052, 0.5334, 0.1622], ["O", "8d", 0.1672, 0.0297, 0.4825]], "relaxed_in": "r²SCAN", "starting_structure": "a calculated one from the Materials Project"}, "ground_state": {"method": "r²SCAN", "program": "dft", "energy_above_hull_meV_per_atom": 0, "magnetic_order": "none"}, "notes_on_the_results": {"notes": ["The bands have a gap of 4.28 eV, against a gap of 4.28 eV without spin–orbit coupling.", "Within 0.3 eV of their bottom, the conduction bands have minima at the zone-boundary point k = (0.5, 0, 0) (one valley, shared by 2 bands), at Γ (one valley, 0.10 eV higher), at the zone-boundary point k = (0.5, 0, 0.5) (one valley, 0.16 eV higher), at a point near k = (0, 0.35, 0) (2 valleys, 0.18 eV higher) and further off at other points. Here k is in the reciprocal axes of the conventional cell. Valleys with a barrier of under 15 meV between them count as one. Where two bands cross, the interpolation can make the crossing look like a valley.", "The sums count the calculated bands' states within 1.2 eV of the band edges, with BoltzTraP2's limit on the Fermi function's argument (fd._FD_XMAX) set to 60. For the second set, our script finds the mean squared velocity at each energy in bins of 0.005 meV, on up to eight randomly shifted k-meshes.", "BoltzTraP2 interpolated the bands from 253 k-points that symmetry leaves distinct, and misses further points near the edges by about 2 meV. The crystal's lattice planes lie up to 11.0 Å apart, so each k-point near a band edge was put on a line of 12 across the zone, at right angles to those planes. As a check, the sums were repeated with lines of half as many, and with a Fourier series that is smoother from one line to the next, each time with other random shifts. That changes the given tables of Seebeck coefficients and conductivities by 5% or less, with a coefficient's size taken as at least 86 μV/K and at most 500.", "The values without an axis are for grains of all orientations side by side. It can conduct under 5% as well along a as it does at best, so the coefficient there is of little use."]}, "run_times": {"this_property": ["r²SCAN+SOC single point with band energies, 3 runs (44 atoms, 24 k-points): from 47 s (bands at 22 k-points) to 86 s (bands at 65 k-points) on 16 vCPUs (AMD EPYC), summing to 3.0 min.", "r²SCAN+SOC single point with band energies, 2 runs (44 atoms, 24 k-points, bands at 88 k-points): 84 s to 4.0 min each on 16 vCPUs (Intel Xeon).", "BoltzTraP2, band interpolation and Boltzmann transport, 3 runs (44 atoms, 29 bands): from 23 s (166 irreducible k-points) to 27 s (253 irreducible k-points) on 4 vCPUs (AMD EPYC), summing to 74 s.", "BoltzTraP2, band interpolation and search for valleys (44 atoms, 29 bands, 83 irreducible k-points): 3 s on 4 vCPUs (Intel Xeon).", "Together these used 2.3 vCPU-hours."]}}